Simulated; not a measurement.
{"formula": "C12H15NOS", "space_group": "P-1", "property": "orbital make-up of the electronic states", "method": {"name": "r²SCAN+rVV10, with Löwdin's projections of the states", "program": "our DFT code", "known_error": "In our tests on 61 crystals, our DFT code and VASP agreed within 0.05 eV on a centre and 1 point on a share nine times in ten, but another choice of orbitals often changes a share by 10 to 60% of itself, and typically moves a centre by 0.1 eV, or by 0.3 for an early metal's d and 0.7 for a metal's p."}, "notes": ["Our DFT code projects the states on free atoms' orbitals, made orthogonal by Löwdin's method, and our own script averages over energy, so counts and shares are approximate.", "A shell's centre is the mean energy of the middle 80% of its filled states, over all its element's atoms, and its marks are the means around their 10% and 90% points. Its count includes its share of the bonds, so a formally empty shell has one too.", "Energies are from the valence-band top, and states are counted down to −12 eV. A shell may have gaps between its marks, so its centre is a mean and needn't be a level. Weight in a distant band can pull a mark far out, and the centre too.", "The shares of the highest filled and the lowest empty state are means over any states that are degenerate with them. Those within 0.3 eV can differ, since a flatter band nearby can outweigh that state.", "The rest of the states lies in shells that aren't named, such as most elements' outer s, or in no orbital, as between the atoms.", "The remaining notes are on the crystal's structure and ground state.", "In a crystal of molecules, the gap in r²SCAN+rVV10 was typically 35 to 45% narrower than by G₀W₀ in our tests."], "caution": "Some of these results are doubtful; see the notes after them.", "values": {"filled_shells": {"C 2p": {"electrons_per_atom": 2.8, "centre_eV": -5.39, "lower_mark_eV": -9.0, "upper_mark_eV": -1.7}, "H 1s": {"electrons_per_atom": 0.6, "centre_eV": -5.98, "lower_mark_eV": -9.4, "upper_mark_eV": -3.8}, "O 2p": {"electrons_per_atom": 4.7, "centre_eV": -3.61, "lower_mark_eV": -7.3, "upper_mark_eV": -0.9}, "N 2p": {"electrons_per_atom": 3.7, "centre_eV": -6.43, "lower_mark_eV": -10.7, "upper_mark_eV": -1.2}, "S 3p": {"electrons_per_atom": 3.9, "centre_eV": -3.11, "lower_mark_eV": -6.6, "upper_mark_eV": -0.3}}, "shares_within_0.3_eV_of_the_valence_band_top_percent": {"C 2p": 47, "S 3p": 29, "N 2p": 13, "O 2p": 7, "H 1s": 2, "the rest": 2}, "shares_within_0.3_eV_of_the_conduction_band_bottom_percent": {"C 2p": 68, "O 2p": 14, "N 2p": 7, "H 1s": 6, "S 3p": 1, "the rest": 4}, "shares_of_the_highest_filled_state_percent": {"C 2p": 45, "S 3p": 33, "N 2p": 13, "O 2p": 5, "H 1s": 2, "the rest": 2}, "shares_of_the_lowest_empty_state_percent": {"C 2p": 69, "O 2p": 15, "N 2p": 6, "H 1s": 5, "the rest": 5}}, "structure": {"cell": {"a": 7.769, "b": 7.655, "c": 10.144, "alpha": 111.36, "beta": 107.07, "gamma": 92.82}, "sites": [["C", "2i", 0.0096, 0.2702, 0.0354], ["C", "2i", 0.12, 0.155, 0.9634], ["C", "2i", 0.1532, 0.6913, 0.0408], ["C", "2i", 0.2358, 0.6912, 0.6283], ["C", "2i", 0.261, 0.5714, 0.9547], ["C", "2i", 0.2938, 0.1283, 0.064], ["C", "2i", 0.2864, 0.1811, 0.6212], ["C", "2i", 0.2842, 0.2113, 0.4937], ["C", "2i", 0.3847, 0.7252, 0.419], ["C", "2i", 0.3824, 0.7582, 0.2905], ["C", "2i", 0.4474, 0.2596, 0.4747], ["C", "2i", 0.4526, 0.1968, 0.7283], ["H", "2i", 0.0551, 0.3327, 0.157], ["H", "2i", 0.1073, 0.6647, 0.6466], ["H", "2i", 0.1218, 0.8329, 0.2372], ["H", "2i", 0.1554, 0.1954, 0.4076], ["H", "2i", 0.1606, 0.1412, 0.637], ["H", "2i", 0.1686, 0.4671, 0.8476], ["H", "2i", 0.2667, 0.0842, 0.148], ["H", "2i", 0.3054, 0.8357, 0.7047], ["H", "2i", 0.3176, 0.5849, 0.6461], ["H", "2i", 0.3447, 0.4981, 0.0166], ["H", "2i", 0.3558, 0.0219, -0.0031], ["H", "2i", 0.3525, 0.6589, 0.9299], ["H", "2i", 0.39, 0.2637, 0.1248], ["H", "2i", 0.4439, 0.2864, 0.3766], ["H", "2i", 0.4542, 0.1664, 0.8249], ["O", "2i", 0.0828, 0.0798, 0.8239], ["N", "2i", 0.2129, 0.7601, 0.192], ["S", "2i", 0.1728, 0.6683, 0.4368]], "relaxed_in": "r²SCAN+rVV10", "starting_structure": "a measured one from the Crystallography Open Database"}, "ground_state": {"method": "r²SCAN+rVV10", "program": "our DFT code", "energy_above_hull_meV_per_atom": 148, "magnetic_order": "none"}, "notes_on_the_results": {"notes": ["What a shell has below the lowest energy that is counted, as in the 2s bands of N, O and F, is left out, so its count can be short. That limit may run through a band here, so the marks and centres of N 2p may depend on it.", "The remaining notes are on the crystal's structure and ground state.", "Its volume ends 5% smaller than in the measured structure from which it began. The calculation leaves out thermal and zero-point expansion."]}, "run_times": {"this_property": ["Our DFT code, r²SCAN+rVV10 single point with density of states (60 atoms, 48 k-points, 448-point k-mesh for the density of states): 1.9 min on 16 vCPUs (AMD EPYC)."]}}